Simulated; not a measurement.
{"material": "amorphous Ge₃₃Se₅₁Te₁₆", "nominal_atomic_percent": {"Ge": 33.0, "Se": 51.0, "Te": 16.0}, "how_its_cells_were_made": "A learned potential (a NEP) cooled 6 melts of about 100 atoms (starting temperature 1200 K) at 0.7 K/ps, under 0.3 GPa, and another, PET-MAD, annealed them. VASP, in r²SCAN+rVV10 without spin, then relaxed each glass's atoms and volume at 0 K. The melts were cooled under a load, which was chosen to bring six trial glasses near their measured densities. So fast a quench leaves more disorder than a real glass has, and the composition may really crystallise or unmix.", "cell": "Number 6 of 6. One cell's values scatter about the glass's.", "atoms_in_the_cell": {"Ge": 33, "Se": 51, "Te": 16}, "structure": {"method": "A learned potential's quench, last relaxed in r²SCAN+rVV10 by our DFT code.", "cubic_cell_side_angstrom": 14.623, "positions_angstrom": {"Ge": [[8.41, 9.84, 14.12], [13.12, 14.41, 4.19], [7.79, 4.78, 3.69], [3.72, 9.0, 7.73], [7.06, 14.12, 8.05], [8.28, 2.71, 8.5], [0.36, 4.87, 11.4], [6.31, 10.7, 6.98], [10.69, 12.48, 4.23], [6.02, 1.4, 11.16], [3.63, 12.03, 13.22], [5.63, 1.75, 5.62], [1.47, 8.93, 3.7], [2.54, 3.55, 5.2], [10.67, 2.38, 3.07], [1.15, 7.34, 9.16], [9.32, 8.5, 10.71], [13.97, 7.12, 2.43], [12.78, 5.9, 13.95], [13.63, 2.42, 9.25], [4.4, 3.62, 2.73], [12.99, 2.21, 12.74], [2.92, 3.36, 8.47], [5.06, 4.58, 12.54], [4.41, 10.97, 4.35], [5.28, 5.05, 0.92], [11.29, 7.87, 13.6], [10.94, 10.2, 7.56], [11.18, 3.39, 6.45], [13.49, 10.94, 9.12], [10.87, 6.16, 4.01], [1.7, 11.31, 10.22], [1.09, 12.44, 3.29]], "Se": [[0.61, 8.88, 1.46], [0.69, 14.31, 4.91], [9.51, 2.33, 5.12], [12.98, 1.93, 7.04], [13.37, 4.75, 9.67], [10.16, 4.61, 2.22], [6.39, 14.13, 5.81], [11.55, 7.86, 11.19], [11.54, 13.92, 5.88], [10.08, 10.41, 5.31], [4.39, 5.0, 4.7], [0.61, 3.0, 12.83], [11.37, 12.0, 9.05], [14.33, 10.72, 11.36], [8.37, 10.4, 11.8], [3.86, 8.79, 3.71], [6.63, 3.51, 6.93], [10.01, 11.16, 0.7], [12.99, 2.05, 3.38], [12.22, 1.22, 10.72], [7.85, 2.88, 10.85], [12.46, 5.15, 5.45], [11.81, 8.0, 2.86], [0.74, 12.16, 8.26], [2.92, 9.18, 10.04], [0.59, 6.83, 4.4], [6.38, 10.39, 0.61], [13.04, 9.07, 7.74], [9.25, 8.71, 8.32], [5.21, 0.53, 9.1], [11.51, 4.08, 13.07], [4.05, 2.51, 11.85], [6.83, 4.03, 14.03], [3.5, 5.56, 14.05], [1.16, 4.37, 6.9], [3.95, 11.33, 6.85], [10.04, 4.29, 8.33], [13.85, 5.08, 1.27], [2.49, 7.16, 7.04], [12.56, 12.6, 2.69], [7.59, 11.87, 8.57], [3.68, 12.88, 3.33], [14.55, 6.83, 12.6], [3.34, 12.81, 10.96], [3.35, 1.52, 6.21], [2.41, 5.41, 10.31], [9.15, 0.5, 8.37], [5.96, 1.86, 3.26], [0.85, 10.68, 5.08], [6.79, 10.78, 4.64], [6.03, 8.49, 7.76]], "Te": [[8.74, 6.86, 5.16], [8.34, 6.12, 10.9], [1.88, 2.95, 2.76], [12.05, 10.33, 14.05], [1.32, 1.38, 9.38], [4.66, 9.63, 13.55], [12.92, 0.29, 14.53], [7.0, 14.26, 12.8], [6.52, 6.78, 2.31], [8.98, 7.38, 0.0], [1.02, 14.61, 0.2], [9.59, 0.7, 1.36], [4.92, 13.9, 14.49], [5.62, 6.27, 10.63], [1.38, 11.9, 14.48], [8.5, 13.46, 3.03]]}}, "density": {"method": "The volume that VASP's r²SCAN+rVV10 gave after the learned potential's quench.", "known_error": "It was about 4% under the measured density in 32 chalcogenide glasses and films.", "g_per_cm3": 4.5}, "thermal_conductivity": {"method": "Calculated by the harmonic theory of Allen and Feldman, in r²SCAN+rVV10 without spin, by our plane-wave PAW DFT code. That relaxed the cell's atoms again at its volume, to 0.003 eV/Å, and found its force constants by perturbation theory, at 300 eV and Γ. They were interpolated to 4×4×4 wavevectors, with the long-ranged forces of the Born charges. A mode's diffusivity sums its couplings to the others by the heat flux, and we gave that sum's delta function a Gaussian's standard deviation of 0.38 meV, which is four spacings of the lower half of the modes. The modes have Bose–Einstein statistics, and the structure is frozen at every temperature. Anharmonicity, the long free paths of sound waves, any electrons' heat and a film's interfaces are left out.", "known_error": "It usually reads low, and it failed its check on changes. For about 35 chalcogenide glasses and films at room temperature, it gave a median of about 0.75 of the measured value, and 0.6 to 1.15 for eight in ten. Most bulk selenides read about 0.7, as did Ge₂Sb₂Te₅, the best-measured film, while one laboratory's films and two Te-rich glasses mostly read high. It followed the changes among bulk Ge–Ga–Se glasses, but among like tellurides it did worse than assuming none. Other temperatures are unchecked, and many such glasses soften or crystallise below 600 K.", "at_300_k_w_per_m_k": 0.137, "along_x_y_and_z_at_300_k_w_per_m_k": [0.141, 0.126, 0.144], "by_temperature_w_per_m_k": {"100 K": 0.123, "150 K": 0.131, "200 K": 0.134, "250 K": 0.136, "300 K": 0.137, "400 K": 0.138, "500 K": 0.139, "600 K": 0.139}}, "dielectric_response": {"method": "Perturbation theory in r²SCAN+rVV10 by our DFT code, on one shifted k-point, with the ions' part from the harmonic modes at Γ. One soft mode can dominate that part in a cell.", "known_error": "These weren't checked against measurements, and defect levels in a quenched cell's gap can inflate them. In 99 chalcogenide cells the electronic constant was a median 6% above that of a method in VASP, and the static one 9%. In this cell, the program warned that the k-points may be too few for this response.", "electronic_dielectric_constant": 7.69, "static_dielectric_constant": 10.6, "mean_born_charges_e": {"Ge": 2.31, "Se": -1.35, "Te": -0.48}}, "run_times": ["r²SCAN+rVV10 relaxation, perturbation theory with a field and Allen–Feldman sums in our DFT code (100 atoms): 1,103 s on 16 vCPUs (AMD EPYC)."]}